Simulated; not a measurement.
{"formula": "CoCr(BO3)2", "space_group": "R-3", "property": "electric field gradients and quadrupole couplings", "method": {"name": "r²SCAN+U (U = 2.3 eV on Co and 1 eV on Cr)", "program": "dft", "known_error": "In our tests on 74 crystals, none a known magnet or with a U, 83 quadrupole couplings lay typically 10% from the measured ones, but small ones can be far off, and in four salts with nearly degenerate d orbitals Fe's Mössbauer splittings were mostly 1.6 to 3 times too large."}, "notes": ["The gradients are for atoms at rest. Vzz is the tensor's principal value of largest size. A coupling is the size of eQVzz/h, for the isotope's tabulated quadrupole moment Q (Stone, IAEA, INDC(NDS)-0833, 2021).", "The gradients are those of the magnetic state, whose order, uneven filling of the orbitals or slight distortion can give a site a gradient or an asymmetry that the structure's symmetry forbids. Where it makes a site's atoms differ, the largest is given. An NQR line leaves out the hyperfine field of that order, which would split it.", "The remaining notes are on the crystal's structure and ground state.", "In our tests on oxides, the gap in r²SCAN with a U missed measured ones by 0.5 eV on average, and was about as often too wide as too narrow.", "r²SCAN+U can choose the wrong magnetic order, or give one to a crystal that really has none."], "structure": {"cell": {"a": 4.525, "c": 14.041}, "sites": [["Co", "3a", 0, 0, 0], ["Cr", "3b", 0, 0, 0.5], ["B", "6c", 0, 0, 0.2535], ["O", "18f", 0.0059, 0.3067, 0.748]], "relaxed_in": "r²SCAN+U (U = 2.3 eV on Co and 1 eV on Cr)", "starting_structure": "a calculated one from the Open Quantum Materials Database"}, "values": {"sites": {"Co": {"Vzz_1e21_V_per_m2": -1.24, "asymmetry": 0.77, "isotope": "59Co", "quadrupole_coupling_size_MHz": 12.5, "highest_NQR_line_MHz": 2.52}, "Cr": {"Vzz_1e21_V_per_m2": -1.37, "asymmetry": 0.08, "isotope": "53Cr", "quadrupole_coupling_size_MHz": 4.98, "highest_NQR_line_MHz": 2.49}, "B": {"Vzz_1e21_V_per_m2": 2.81, "asymmetry": 0.0, "Vzz_axis": "along c", "isotope": "11B", "quadrupole_coupling_size_MHz": 2.76, "highest_NQR_line_MHz": 1.38}, "O": {"Vzz_1e21_V_per_m2": -9.88, "asymmetry": 0.27, "isotope": "17O", "quadrupole_coupling_size_MHz": 6.12, "highest_NQR_line_MHz": 1.81}}}, "ground_state": {"method": "r²SCAN+U", "program": "dft", "energy_above_hull_meV_per_atom": 30, "magnetic_order": "antiferromagnetic"}, "notes_on_the_results": {"notes": ["By Löwdin's projections, B's p orbital along the axis of Vzz holds 0.50 electrons, and the two across it 0.64 each on average. These counts move charge from anions to cations, so they compare only between sites with like neighbours, and to about 0.03 electron. In our tests an imbalance of under 0.2 electron followed the gradient poorly."]}, "run_times": {"this_property": ["r²SCAN+U single point with electric field gradients (20 atoms, 224 k-points, spin-polarised): 2.0 min on 16 vCPUs (AMD EPYC).", "r²SCAN+U single point (20 atoms, 224 k-points, spin-polarised): 2.0 min on 16 vCPUs (AMD EPYC).", "Together these used 63 vCPU-minutes."]}}